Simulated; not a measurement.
{"formula": "AuSb2O6", "space_group": "P4_2/mnm", "property": "band gap", "method": {"name": "HSE06, without phonons or spin–orbit coupling", "program": "dft", "known_error": "We have no test on such magnets, and in our tests on 44 magnetic insulators of 3d metals HSE06 missed the measured gap by 0.7 eV on average."}, "notes": ["Whether the gap is direct is judged in the zone of the magnetic cell, which is twice as large as the crystal's primitive cell and folds its bands.", "HSE06 with spin–orbit coupling isn't set up here for magnets.", "Spin–orbit coupling, which is left out, may change this gap.", "The remaining notes are on the crystal's structure and ground state.", "Without a U, r²SCAN can turn an insulating oxide or halide with moments into a metal.", "r²SCAN can give a metal moments that are too large, or that the real one lacks, and can choose the wrong order."], "structure": {"cell": {"a": 4.761, "c": 9.802}, "sites": [["Au", "2a", 0, 0, 0], ["Sb", "4e", 0, 0, 0.3317], ["O", "4f", 0.3189, 0.3189, 0], ["O", "8j", 0.2917, 0.2917, 0.3137]], "relaxed_in": "r²SCAN", "starting_structure": "a calculated one from the Alexandria database"}, "values": {"band_gap_eV": 0.07, "gap_type": "indirect", "least_direct_gap_eV": 0.18, "band_gap_with_spin_orbit_eV": null, "sizes_of_the_largest_moments_within_atomic_spheres_μB": {"Au": 0.54}}, "ground_state": {"method": "r²SCAN", "program": "dft", "energy_above_hull_meV_per_atom": 109, "band_gap_eV": 0.0, "band_gap_with_spin_orbit_eV": 0.0, "magnetic_order": "antiferromagnetic"}, "notes_on_the_results": {"notes": ["The remaining notes are on the crystal's structure and ground state.", "Another structure of this formula, one built by analogy with a form of CuSb₂O₆, in space group P2_1/c, lies 13 meV per atom below the crystal."]}, "run_times": {"this_property": ["HSE06 single point with band energies, 3 runs (36 atoms, 32 k-points, spin-polarised): from 83 s (bands at 4 k-points) to 2.1 min (bands at 2 k-points) on 32 vCPUs, summing to 4.9 min."]}}